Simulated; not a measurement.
{"formula": "YMg2Zn", "space_group": "Cmcm", "property": "electric field gradients and quadrupole couplings", "method": {"name": "r²SCAN", "program": "dft", "known_error": "In our tests on 74 crystals, 83 quadrupole couplings of various elements lay typically 10% from the measured ones, and within 25% four times in five, though small ones can be far off."}, "notes": ["The gradients are for atoms at rest. Vzz is the tensor's principal value of largest size. A coupling is the size of eQVzz/h, for the isotope's tabulated quadrupole moment Q (Stone, IAEA, INDC(NDS)-0833, 2021)."], "caution": "Some of these results are doubtful; see the notes after them.", "structure": {"cell": {"a": 4.131, "b": 10.868, "c": 8.094}, "sites": [["Y", "4c", 0, 0.0576, 0.25], ["Mg", "8f", 0, 0.3551, 0.0545], ["Zn", "4c", 0, 0.7671, 0.25]], "relaxed_in": "r²SCAN", "starting_structure": "a calculated one from the Alexandria database"}, "values": {"sites": {"Y": {"Vzz_1e21_V_per_m2": 4.61, "asymmetry": 0.38}, "Mg": {"Vzz_1e21_V_per_m2": -0.65, "asymmetry": 0.07, "isotope": "25Mg", "quadrupole_coupling_size_MHz": 3.15, "highest_NQR_line_MHz": 0.944}, "Zn": {"Vzz_1e21_V_per_m2": -3.63, "asymmetry": 0.08, "Vzz_axis": "along b", "isotope": "67Zn", "quadrupole_coupling_size_MHz": 10.7, "highest_NQR_line_MHz": 3.21}}}, "ground_state": {"method": "r²SCAN", "program": "dft", "energy_above_hull_meV_per_atom": 31, "magnetic_order": "none"}, "notes_on_the_results": {"notes": ["At Y and Mg, a coarser mesh of k-points may change the gradient by up to a quarter, or by 0.04 × 10²¹ V/m² where it is small."]}, "run_times": {"this_property": ["r²SCAN single point with electric field gradients, 2 runs (8 atoms): 10 s (1,024 k-points) and 15 s (2,240 k-points) on 16 vCPUs (AMD EPYC)."]}}